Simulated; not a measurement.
{"formula": "Ca3Mo2O7", "space_group": "Cc", "property": "band gap and magnetic moments under pressure", "method": {"name": "r²SCAN+U (U = 2.7 eV on Mo), from cells of slightly less and more volume with the shape and atoms relaxed, at 0 K", "program": "dft", "known_error": "In our tests of r²SCAN on nine mostly stiff crystals without moments, the gap's dE/d ln V was on average 1.0 eV from the measured one and its dE/dP 7 meV per GPa, though a soft crystal's error per GPa can be many times that, and those tests say nothing of a magnet's slopes."}, "notes": ["The remaining notes are on the crystal's structure and ground state.", "The gap in r²SCAN+U may be too narrow, but a U on Mo or W can also open a gap in a crystal that is really a metal.", "r²SCAN+U can choose the wrong magnetic order, or give one to a crystal that really has none.", "With a U, an order of the d orbitals can distort a crystal far more than it really does."], "caution": "Some of these results are doubtful; see the notes after them.", "values": {"gap_slope_with_pressure_meV_per_GPa": -5.4, "gap_slope_with_log_volume_eV": 0.83, "least_direct_gap_slope_with_log_volume_eV": 0.73, "log_moment_slope_with_log_volume": 0.35, "hydrostatic_bulk_modulus_GPa": 155}, "structure": {"cell": {"a": 19.339, "b": 5.528, "c": 5.706, "beta": 90.16}, "sites": [["Ca", "4a", 0, 0.2342, 0], ["Ca", "4a", 0.1889, 0.2415, 0.8916], ["Ca", "4a", 0.3114, 0.2576, 0.3885], ["Mo", "4a", 0.1005, 0.2522, 0.4461], ["Mo", "4a", 0.3992, 0.2481, 0.9427], ["O", "4a", 0.0812, 0.0447, 0.7514], ["O", "4a", 0.1186, 0.4552, 0.1451], ["O", "4a", 0.1999, 0.164, 0.4788], ["O", "4a", 0.3001, 0.3379, 0.9808], ["O", "4a", 0.38, 0.0535, 0.6549], ["O", "4a", 0.4205, 0.4451, 0.2356], ["O", "4a", 0.4997, 0.1581, 0.9169]], "relaxed_in": "r²SCAN+U (U = 2.7 eV on Mo)", "starting_structure": "a calculated one from the Materials Project"}, "ground_state": {"method": "r²SCAN+U", "program": "dft", "energy_above_hull_meV_per_atom": 10, "band_gap_eV": 1.48, "magnetic_order": "antiferromagnetic"}, "notes_on_the_results": {"notes": ["With 2% less and more volume (steps of 0.02 in ln V), and the shape and atoms relaxed, in the same magnetic order, the pressure changes by +3.24 and −2.96 GPa, which is a bulk modulus of 155 GPa. Each 1% of volume changes a by 0.34%, b by 0.37% and c by 0.28%, and the angles too.", "The r²SCAN+U gap changes by −16 meV when squeezed and by +17 meV when stretched, so dE/d ln V is 0.83 eV and dE/dP is −5.4 meV per GPa.", "The least direct gap changes by −14 meV when squeezed and by +15 meV when stretched, so its dE/d ln V is 0.73 eV and its dE/dP is −4.7 meV per GPa.", "The integral of the spin density's size, which is 0.32 μB per atom, changes by −0.71% when squeezed and by +0.70% when stretched, so d ln m/d ln V is 0.35.", "A slope of under 1 eV in the volume is within the method's error, so even its sign is unsure.", "The remaining notes are on the crystal's structure and ground state.", "The crystal's relaxation began in space group Cmc2_1 with 24 atoms in the primitive cell, and didn't keep that symmetry."]}, "run_times": {"this_property": ["r²SCAN+U relaxation in a fixed cell, 7 runs (24 atoms, 147 k-points, spin-polarised): from 72 s (1 step) to 4.6 min (7 steps) on 16 vCPUs (AMD EPYC), summing to 21 min.", "r²SCAN+U single point with band energies, 3 runs (24 atoms, 147 k-points, bands at 61 k-points, spin-polarised): 69 to 86 s each on 16 vCPUs (AMD EPYC), summing to 3.9 min.", "Together these used 6.6 vCPU-hours."]}}